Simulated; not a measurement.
{"formula": "C12H10Dy2O16", "space_group": "P-1", "property": "orbital make-up of the electronic states", "method": {"name": "r²SCAN+rVV10, with Löwdin's projections of the states", "program": "our DFT code", "known_error": "In our tests on 61 crystals, our DFT code and VASP agreed within 0.05 eV on a centre and 1 point on a share nine times in ten, but another choice of orbitals often changes a share by 10 to 60% of itself, and typically moves a centre by 0.1 eV, or by 0.3 for an early metal's d and 0.7 for a metal's p."}, "notes": ["Our DFT code projects the states on free atoms' orbitals, made orthogonal by Löwdin's method, and our own script averages over energy, so counts and shares are approximate.", "A shell's centre is the mean energy of the middle 80% of its filled states, over all its element's atoms, and its marks are the means around their 10% and 90% points. Its count includes its share of the bonds, so a formally empty shell has one too.", "Energies are from the valence-band top, and states are counted down to −12 eV. A shell may have gaps between its marks, so its centre is a mean and needn't be a level. Weight in a distant band can pull a mark far out, and the centre too.", "The shares of the highest filled and the lowest empty state are means over any states that are degenerate with them. Those within 0.3 eV can differ, since a flatter band nearby can outweigh that state.", "The rest of the states lies in shells that aren't named, such as most elements' outer s, or in no orbital, as between the atoms. Most metals' empty p shells aren't projected on, so their neighbours' counts and shares take in part of that weight.", "The d shell of Dy is wide enough to take in part of the neighbours' states, so its weight in the filled states can be too high.", "The remaining notes are on the crystal's structure and ground state.", "Dy is calculated as trivalent, with its 4f electrons held in the core, so their moment and levels are left out. Its PAW file is pslibrary's, regenerated with an added f projector that was set by agreement with VASP.", "The gap in r²SCAN+rVV10 is usually too narrow, but the 4f levels that are left out, above all Pr's and Tb's, can really lie inside a wide gap, and make the real one narrower still."], "caution": "Some of these results are doubtful; see the notes after them.", "structure": {"cell": {"a": 6.016, "b": 8.541, "c": 8.862, "alpha": 110.51, "beta": 111.39, "gamma": 90.85}, "sites": [["Dy", "2i", 0.1937, 0.1473, 0.314], ["H", "2i", 0.0155, 0.1622, 0.6003], ["H", "2i", 0.1723, 0.7747, 0.5361], ["H", "2i", 0.2856, 0.8645, 0.9704], ["H", "2i", 0.2493, 0.5187, 0.171], ["H", "2i", 0.3121, 0.7765, 0.7881], ["C", "2i", 0.1808, 0.2061, 0.9361], ["C", "2i", 0.3519, 0.3555, 0.97], ["C", "2i", 0.3624, 0.5109, 0.0979], ["C", "2i", 0.3874, 0.5356, 0.51], ["C", "2i", 0.4919, 0.3439, 0.8714], ["C", "2i", 0.493, 0.8212, 0.2594], ["O", "2i", 0.0226, 0.8227, 0.5106], ["O", "2i", 0.041, 0.1212, 0.7787], ["O", "2i", 0.1802, 0.173, 0.0627], ["O", "2i", 0.1996, 0.8183, 0.8425], ["O", "2i", 0.1909, 0.4385, 0.4275], ["O", "2i", 0.4159, 0.9357, 0.2031], ["O", "2i", 0.4566, 0.1685, 0.5872], ["O", "2i", 0.4245, 0.6904, 0.609]], "relaxed_in": "r²SCAN+rVV10", "starting_structure": "a measured one from the Crystallography Open Database"}, "values": {"filled_shells": {"Dy 5d": {"electrons_per_atom": 1.2, "centre_eV": -4.2, "lower_mark_eV": -7.5, "upper_mark_eV": -1.2}, "H 1s": {"electrons_per_atom": 0.4, "centre_eV": -6.52, "lower_mark_eV": -8.8, "upper_mark_eV": -3.6}, "C 2p": {"electrons_per_atom": 2.3, "centre_eV": -5.23, "lower_mark_eV": -10.1, "upper_mark_eV": -0.9}, "O 2p": {"electrons_per_atom": 4.8, "centre_eV": -3.34, "lower_mark_eV": -7.3, "upper_mark_eV": -0.8}}, "shares_within_0.3_eV_of_the_valence_band_top_percent": {"O 2p": 65, "C 2p": 30, "Dy 5d": 1, "the rest": 4}, "shares_within_0.3_eV_of_the_conduction_band_bottom_percent": {"C 2p": 63, "O 2p": 30, "Dy 5d": 2, "H 1s": 1, "the rest": 4}, "shares_of_the_highest_filled_state_percent": {"O 2p": 75, "C 2p": 18, "Dy 5d": 1, "the rest": 6}, "shares_of_the_lowest_empty_state_percent": {"C 2p": 66, "O 2p": 27, "Dy 5d": 3, "H 1s": 1, "the rest": 4}}, "ground_state": {"method": "r²SCAN+rVV10", "program": "our DFT code", "energy_above_hull_meV_per_atom": 85, "magnetic_order_without_4f_moments": "none"}, "notes_on_the_results": {"notes": ["What a shell has below the lowest energy that is counted, as in the 2s bands of N, O and F, is left out, so its count can be short. That limit may run through a band here, so the marks and centres of C 2p may depend on it."]}, "run_times": {"this_property": ["Our DFT code, r²SCAN+rVV10 single point with density of states (40 atoms, 80 k-points, 560-point k-mesh for the density of states): 1.9 min on 16 vCPUs (AMD EPYC)."]}}